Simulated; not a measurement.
{"conductor": "Co (fcc)", "space_group": "Fm-3m (225)", "shape": "a free-standing wire along [110]", "atoms_in_the_bare_cut's_repeat": "Co4", "nominal_diameter_nm_at_PBEsol's_lattice": 0.46, "series": ["The wires of Co (fcc) along [110]"], "about": "The ballistic conductance counts the channels that are open along the current, with the atoms at rest. It's the most that this perfect periodic structure could pass, with ideal contacts, and isn't a resistivity: a real line conducts far less once it's longer than a mean free path, and roughness can scatter its surface's states most.", "method": "Plane-wave PAW DFT in VASP, in PBEsol, r²SCAN and RPBE, at 450 eV, with the datasets Co, about 11 Å of vacuum and no dipole correction. The structure is PBEsol's, and in r²SCAN and RPBE it's scaled evenly to that method's own bulk volume, without being relaxed again. The self-consistent run, which gives the work function, has a Gaussian smearing of 0.06 eV, and k-points that span 60 Å or more. In its fixed potential we took the bands and their slopes at 104 k-points in PBEsol, on a mesh that is 4 times as fine near the Fermi level. Our own script then continued each level linearly across its cell of that mesh, found the chemical potential at 300 K, and averaged the number of open channels over the electrons' energies. The bulk's values are calculated likewise, along the same direction. The nominal diameter and cross-section are those of a cylinder that holds the conductor's atoms at the bulk's mean volume for an atom. The excess energy is at 0 K, over as much of the bulk crystal as its atoms make. 1 fΩ m² is 10⁻¹⁵ Ω m², and one quantum is 77.5 µS.", "structure_found_by": "Of the round cuts of about this diameter through the crystal, we took the one that breaks the fewest bonds for its girth, by a count of bonds and not by DFT. It keeps PBEsol's bulk lattice along its axis, in the shortest repeat. PBEsol relaxed all its atoms, both as cut and from a shaken start with no symmetry. The shaken one ended no lower, to within 4 meV, so PBEsol then relaxed the other. Longer repeats and other packings weren't searched, so it needn't be the lowest form, and a real wire might reconstruct or break up. PBEsol's relaxation has 0.1 eV of smearing, and k-points that span 80 Å or more. With those it also tried a start with parallel moments and one with mixed signs. As in the bulk, it was relaxed with moments, and the lowest state was kept. The other methods start from its moments. Each method's final run also started from larger moments, whose state is taken, with no further relaxation, if it's over 3 meV lower. PBEsol was also searched again with its final run's settings, from parallel and mixed moments, and the lowest settled state is taken if it's over 3 meV lower, in that method alone and with no further relaxation. Another magnetic order may be lower still.", "tests": "Our sums gave free electrons' exact conductance within 1% in one, two and three dimensions, but they can miscount at a node or a small gap, usually upwards, unless the mesh there is very fine. Several metals' bulk conductances are within about 1% of those that a second code, our DFT code, gave by another method, and CoSi's and CuAl2's within 3%. A finer mesh moved most tested bulks' by at most about 1%. In six wires, of Cu, Ru, Mo, NiAl, CoSi and NbAs, a cutoff of 600 eV, 5 Å more vacuum or denser k-points in the self-consistent run moved r²SCAN's conductance by at most 1.3%, its excess energy by 0.2% and its work function by 0.09 eV (2%). Two other settings matter more. ", "lab_check": "The conductance hasn't been checked against measurements. The work functions missed our check, on 24 clean faces of ten elements, in films of 1.5 nm or more, against Derry, Kern and Worth's recommended values (as arXiv:1902.07811 quotes them). On average r²SCAN's were 0.28 eV (5.9%) off, PBEsol's 0.20 eV (4.2%) and RPBE's 0.41 eV (8.7%), mostly too low, where our mark was 5%. Their changes between faces were 38 to 43% off, against a mark of 35%, though about 89% had the right sign.", "results": {"PBEsol": {"ballistic_conductance_along": {"[110]": {"in_quanta_of_2e2_over_h": 4.38, "per_area_of_the_cross_section_per_fOhm_m2": 2.0, "the_bulk's_per_fOhm_m2": 1.66, "over_the_bulk's": 1.2, "quanta_with_the_chemical_potential_shifted_by_eV": {"-0.2": 3.54, "-0.1": 4.02, "+0.1": 3.96, "+0.2": 3.08}, "percent_in_the_up_spin": 34, "conductivity_over_the_bulk's_if_all_states_had_one_lifetime": 1.2}}, "density_of_states_at_the_chemical_potential_per_eV_and_atom_of_the_conductor": 1.5, "the_bulk's_density_of_states": 1.17, "work_function_eV": 4.37, "excess_energy_eV_per_atom": 1.654, "excess_energy_per_nominal_surface_J_m2": 2.97, "moments_in_the_atoms'_spheres_muB": {"least": 1.8, "most": 1.83, "sum": 7.26}}, "r²SCAN": {"lengths_scaled_by": 1.0144, "ballistic_conductance_along": {"[110]": {"in_quanta_of_2e2_over_h": 3.96, "per_area_of_the_cross_section_per_fOhm_m2": 1.76, "the_bulk's_per_fOhm_m2": 1.3, "over_the_bulk's": 1.35, "quanta_with_the_chemical_potential_shifted_by_eV": {"-0.2": 2.85, "-0.1": 3.28, "+0.1": 3.97, "+0.2": 3.66}, "percent_in_the_up_spin": 38, "conductivity_over_the_bulk's_if_all_states_had_one_lifetime": 1.32}}, "density_of_states_at_the_chemical_potential_per_eV_and_atom_of_the_conductor": 0.974, "the_bulk's_density_of_states": 0.623, "work_function_eV": 4.13, "excess_energy_eV_per_atom": 1.562, "excess_energy_per_nominal_surface_J_m2": 2.72, "moments_in_the_atoms'_spheres_muB": {"least": 1.99, "most": 2.0, "sum": 7.98}}, "RPBE": {"lengths_scaled_by": 1.0254, "ballistic_conductance_along": {"[110]": {"in_quanta_of_2e2_over_h": 4.39, "per_area_of_the_cross_section_per_fOhm_m2": 1.91, "the_bulk's_per_fOhm_m2": 1.59, "over_the_bulk's": 1.2, "quanta_with_the_chemical_potential_shifted_by_eV": {"-0.2": 3.3, "-0.1": 3.63, "+0.1": 4.02, "+0.2": 3.14}, "percent_in_the_up_spin": 34, "conductivity_over_the_bulk's_if_all_states_had_one_lifetime": 1.19}}, "density_of_states_at_the_chemical_potential_per_eV_and_atom_of_the_conductor": 1.59, "the_bulk's_density_of_states": 1.24, "work_function_eV": 4.07, "excess_energy_eV_per_atom": 1.294, "excess_energy_per_nominal_surface_J_m2": 2.21, "moments_in_the_atoms'_spheres_muB": {"least": 1.85, "most": 1.87, "sum": 7.44}}}, "agreement_on_the_conductance_per_area": {"[110]": {"range_across_methods_as_percent_of_their_mean": 13, "it_is": "above the bulk's in every method"}}, "inside_the_wire": {"about": "In PBEsol. The shares of the conductance along [110] weigh each state by its projections on the atoms' spheres, which favour d orbitals.", "a_bond_joins_atoms_of_the_ideal_cut_within_A": 2.94, "percent_of_the_bulk's_bonds_lost": 46, "mean_change_in_a_bond's_length_percent": -3.8, "widest_distance_across_between_nuclei_A": 3.2, "percent_of_atoms_that_lost_a_bond": 100, "percent_of_the_conductance_on_those": 100}, "structure_in_PBEsol": {"repeat_A": [[2.4482, 0.0, 0.0]], "currents'_directions": {"[110]": [1.0, 0.0, 0.0]}, "atoms_A": [["Co", 0.0, 4.294, 5.332], ["Co", 1.224, 2.329, 5.362], ["Co", 1.224, 4.921, 7.195], ["Co", 0.0, 2.956, 7.225]], "their_moments_muB": [1.82, 1.79, 1.79, 1.82]}, "run_times": ["PBEsol relaxation of a bulk crystal, in VASP, 2 runs (1 atoms): 10 to 25 s each on 16 vCPUs (AMD EPYC).", "PBEsol bands of a bulk crystal, in VASP (1 atoms): 62 s on 16 vCPUs (AMD EPYC).", "r²SCAN relaxation of a bulk crystal, in VASP, 2 runs (1 atoms): 33 to 88 s each on 16 vCPUs (AMD EPYC, Intel Xeon).", "r²SCAN bands of a bulk crystal, in VASP (1 atoms): 615 s on 16 vCPUs (Intel Xeon).", "RPBE relaxation of a bulk crystal, in VASP, 2 runs (1 atoms): 8 to 26 s each on 16 vCPUs (AMD EPYC, Intel Xeon).", "RPBE bands of a bulk crystal, in VASP (1 atoms): 93 s on 16 vCPUs (AMD EPYC).", "PBEsol relaxation of a wire, in VASP, 3 runs (4 atoms): 63 to 87 s each on 16 vCPUs (AMD EPYC, Intel Xeon).", "PBEsol single point of a wire, in VASP, 5 runs (4 atoms): 39 to 100 s each on 16 vCPUs (AMD EPYC).", "PBEsol bands of a wire, in VASP (4 atoms): 185 s on 16 vCPUs (Intel Xeon).", "PBEsol single point of a bulk crystal, in VASP (1 atoms): 160 s on 16 vCPUs (Intel Xeon).", "r²SCAN bands of a wire, in VASP (4 atoms): 591 s on 16 vCPUs (AMD EPYC).", "r²SCAN single point of a wire, in VASP (4 atoms): 229 s on 16 vCPUs (Intel Xeon).", "r²SCAN single point of a bulk crystal, in VASP (1 atoms): 451 s on 16 vCPUs (AMD EPYC).", "RPBE bands of a wire, in VASP (4 atoms): 170 s on 16 vCPUs (AMD EPYC).", "RPBE single point of a wire, in VASP (4 atoms): 100 s on 16 vCPUs (AMD EPYC).", "RPBE single point of a bulk crystal, in VASP (1 atoms): 153 s on 16 vCPUs (AMD EPYC)."]}